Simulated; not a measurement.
{"series": "Loss of X from TiBrX3 as a radical, in the gas", "what_changes": "the ligand X", "about": "These values are gathered from the members' own records, and the series may have further members that aren't given here. A pair of members is compared in the methods that have both. The methods disagree on it if two put it in opposite orders, each by more than any stated margin, and it's otherwise too close to tell if one is within that margin. Signs are counted likewise. A percentage is null where the mean size is within the margin. Agreement between methods doesn't show that they're right.", "quantities": [{"quantity": "the reaction's enthalpy at 298 K, in kJ/mol", "methods_and_checks": ["Single points, in Gaussian bases, on PBE0-D3(BJ) structures, with shared vibrational and spin–orbit terms. CCSD(T) is in a triple-zeta basis, with MP2's correction to quadruple zeta. A member may never have been made. The check that follows covers only the members that are marked as within it. On 30 measured transition metals' bond enthalpies (nearly all to F, Cl or methyl, and none of them to Zr or Hf), ωB97M-V is off by a mean of 18 kJ/mol (4.8%), and passes the marks that were set beforehand."], "members": [{"member": "TiCl3Br (X = Cl)", "note": "It's within the check.", "ωB97M-V": 350.9, "PBE0-D3(BJ)": 368.9, "r²SCAN-D4": 404.3, "ωB97M(2)": 379.6, "CCSD(T)": 375.1}, {"member": "TiBr(NMe2)3 (X = NMe2, dimethylamido)", "note": "ωB97M-V's reaction energy is 41 kJ/mol below CCSD(T)'s 367 (both electronic), so the main value is unsure.", "ωB97M-V": 314.7, "PBE0-D3(BJ)": 317.0, "r²SCAN-D4": 330.3, "ωB97M(2)": 348.4, "CCSD(T)": 355.6}, {"member": "TiBr(OMe)3 (X = OMe, methoxo)", "note": "ωB97M-V's reaction energy is 32 kJ/mol below CCSD(T)'s 416 (both electronic), so the main value is unsure.", "ωB97M-V": 369.0, "PBE0-D3(BJ)": 371.5, "r²SCAN-D4": 395.9, "ωB97M(2)": 394.9, "CCSD(T)": 401.3}], "agreement": {"margin": 4.0, "all methods": {"on_each_member's_sign": {"agree": 3, "disagree": 0}, "on_each_pair's_order": {"agree": 2, "disagree": 1}}, "PBE0-D3(BJ) against ωB97M-V": {"on_each_member's_sign": {"agree": 3, "disagree": 0}, "on_each_pair's_order": {"agree": 2, "disagree": 0, "too_close_to_tell": 1}, "mean_difference": 7.6, "mean_absolute_difference_as_percent_of_the_mean_size": 2.2, "mean_absolute_difference_in_changes_between_members_as_percent_of_their_mean_size": 28.9}, "r²SCAN-D4 against ωB97M-V": {"on_each_member's_sign": {"agree": 3, "disagree": 0}, "on_each_pair's_order": {"agree": 2, "disagree": 1}, "mean_difference": 32.0, "mean_absolute_difference_as_percent_of_the_mean_size": 9.3, "mean_absolute_difference_in_changes_between_members_as_percent_of_their_mean_size": 69.6}, "ωB97M(2) against ωB97M-V": {"on_each_member's_sign": {"agree": 3, "disagree": 0}, "on_each_pair's_order": {"agree": 3, "disagree": 0}, "mean_difference": 29.4, "mean_absolute_difference_as_percent_of_the_mean_size": 8.5, "mean_absolute_difference_in_changes_between_members_as_percent_of_their_mean_size": 14.4}, "CCSD(T) against ωB97M-V": {"on_each_member's_sign": {"agree": 3, "disagree": 0}, "on_each_pair's_order": {"agree": 3, "disagree": 0}, "mean_difference": 32.5, "mean_absolute_difference_as_percent_of_the_mean_size": 9.4, "mean_absolute_difference_in_changes_between_members_as_percent_of_their_mean_size": 30.8}}}, {"quantity": "the length of the bond that breaks, in Å", "methods_and_checks": ["Relaxed in PBE0-D3(BJ), in the DFT code. On 33 measured gas-phase bond lengths, PBE0-D3(BJ) is off by a mean of 0.009 Å (0.5%), and passes the marks that were set beforehand."], "members": [{"member": "TiCl3Br (X = Cl)", "PBE0-D3(BJ)": 2.163}, {"member": "TiBr(NMe2)3 (X = NMe2, dimethylamido)", "PBE0-D3(BJ)": 1.87}, {"member": "TiBr(OMe)3 (X = OMe, methoxo)", "PBE0-D3(BJ)": 1.767}]}]}